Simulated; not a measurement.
{"formula": "Hf2Ru3Ga", "space_group": "P4/mmm", "property": "optical response and colour of a metal", "method": {"name": "r²SCAN", "program": "dft", "known_error": "In our tests on 21 metals, its reflectance near 633 nm missed the measured one by 4 percentage points in the median, but by 19 to 28 in copper, TiN and AuAl₂, and in an earlier test by 38 in VN."}, "notes": ["The spectrum is that of independent particles, without local fields or spin–orbit coupling. The free electrons' damping isn't calculated, but taken as 0.1 eV. The transitions between bands are smeared by 0.1 eV, and their lifetimes, which would smooth peaks and dips, are left out.", "A reflectance is a flat surface's at normal incidence, and the colour is that of its mirror reflection in daylight. They and ε are means over polarisations. The film is free-standing and has that mean ε, and the sunlight is AM1.5G. The sphere is far smaller than the wavelength, and a value for a range is a mean over photon energy.", "The lowest plasmon is taken as the first energy at which ε₁ rises through zero with an ε₂ under 2, or under 5 if that zero is sharp. The strongest peak of energy loss can lie far higher. Over 8 eV ε₁ often grazes zero, so the plasmon can be many eV wide, and another zero could have counted. Its energy hasn't been tested against measurement."], "structure": {"cell": {"a": 3.189, "c": 9.288}, "sites": [["Hf", "2g", 0, 0, 0.1769], ["Ru", "1c", 0.5, 0.5, 0], ["Ru", "2h", 0.5, 0.5, 0.346], ["Ga", "1b", 0, 0, 0.5]], "relaxed_in": "r²SCAN", "starting_structure": "a calculated one from the Alexandria database"}, "values": {"unscreened_plasma_energy_of_free_electrons_eV": 4.81, "least_unscreened_plasma_energy_over_polarisations_eV": 4.65, "polarisation_of_plasmon_and_onset": "none, as they are those of the mean ε", "lowest_plasmon_eV": 16.3, "interband_onset_eV": null, "reflectance_percent": {"450 nm": 50, "550 nm": 48, "633 nm": 46, "650 nm": 46}, "permittivity_at_633_nm": {"ε1": 14, "ε2": 17}, "interband_ε2": {"0.5 eV": 17, "0.75 eV": 6.1, "1 eV": 7.2, "1.25 eV": 12, "1.5 eV": 14, "2 eV": 17, "3 eV": 19, "5 eV": 12}, "colour_CIELAB": {"L*": 75, "a*": -1, "b*": -2, "C*": 2}, "sunlight_absorbed_by_an_opaque_piece_percent": 50, "daylight_through_a_10_nm_film_percent": 22, "width_of_hyperbolic_range_eV": 0.0, "absorption_of_a_small_sphere_in_water_um2_per_um3": {"400 to 700 nm": 8.8, "700 to 1350 nm": 5.7}, "mean_interband_ε2_from_800_to_2500_nm": 10}, "ground_state": {"method": "r²SCAN", "program": "dft", "energy_above_hull_meV_per_atom": 11, "magnetic_order": "none"}, "notes_on_the_results": {"notes": ["The free electrons' plasma energy is 4.81 eV (4.9 across c and 4.6 along c). The mean ε₁ first rises through zero at 0.97 eV, but with an ε₂ of 9.2 that is too damped to count as a plasmon. The lowest zero that is sharp, or has little loss, is the plasmon at 16.30 eV.", "Up to 8 eV, the mean ε₂ of the transitions between bands has a local peak of 22 at 2.6 eV. It is already over 1 at 0.3 eV, the lowest energy that is looked at, so no onset is given. A clear window, in which it stays under 1 just above the plasmon, is looked for only where the plasmon lies under 5 eV.", "At 633 nm, depending on the polarisation, it reflects 45% across c and 49% along c, a contrast of 4 points.", "Between 0.5 and 5 eV, a small sphere of it in water absorbs with its most prominent peak at 0.96 eV, where its cross-section for each volume is 11 μm² per μm³ and ε is −3.8 + 8.0i for the polarisation that absorbs most. By 5 eV that cross-section has risen further, to 43. The sphere's plasmon needs ε₁ near −3.5 and a small ε₂.", "From 4.08 eV to 4.46 eV, ε₁ is negative for one polarisation and positive for another, and that is the widest of several such stretches. But to count as hyperbolic it has to be larger in size than ε₂ in both, and no such range is 0.05 eV wide. Within that stretch it comes nearest at 4.24 eV, where ε is −0.80 + 16i across c and 2.0 + 20i along c."]}, "run_times": {"this_property": ["r²SCAN single point with independent-particle optics (6 atoms, 588 k-points, 147-point k-mesh for the optics, 112 bands, k·p interpolation between the k-points): 53 s on 4 vCPUs (AMD EPYC)."]}}